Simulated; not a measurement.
{"formula": "GeClF", "space_group": "P1", "property": "spin–orbit splittings at the band edges", "method": {"name": "r²SCAN with spin–orbit coupling", "program": "dft", "known_error": "In our tests on 11 semiconductors with no atom heavier than tellurium, r²SCAN's split-off energies were typically 5% under the measured ones (in Carrier and Wei, arXiv:cond-mat/0403409), while its gaps are usually too narrow, and its spin splittings have had only one test against measurement (Sakano et al., arXiv:1205.3005)."}, "notes": ["The bands, and so the gap, were made self-consistent with spin–orbit coupling, with no atom moved.", "Coordinates of k are in the reciprocal axes of the conventional cell.", "The remaining notes are on the crystal's structure and ground state.", "The gap of a halide in r²SCAN+rVV10 is typically 25 to 35% too narrow, by our tests."], "caution": "The crystal's structure or ground state is in some doubt; see the notes after the results.", "structure": {"cell": {"a": 4.489, "b": 5.408, "c": 5.869, "alpha": 80.05, "beta": 87.55, "gamma": 66.63}, "sites": [["Ge", "1a", 0, 0, 0], ["Ge", "1a", 0.4469, 0.253, 0.5125], ["Cl", "1a", 0.2869, 0.5602, -0.0482], ["Cl", "1a", 0.6979, 0.8428, 0.3338], ["F", "1a", 0.1023, 0.1573, 0.5894], ["F", "1a", 0.6467, 0.0129, 0.8075]], "relaxed_in": "r²SCAN+rVV10", "starting_structure": "a calculated one from the Alexandria database"}, "values": {"r²SCAN_gap_without_the_coupling_eV": 4.5, "r²SCAN_gap_with_the_coupling_eV": 4.45, "valence_top_at": "near k = (0.17, 0.46, 0.42)", "conduction_bottom_at": "near k = (0.02, 0.36, −0.35)", "valence_spin_splitting_meV": 12, "conduction_spin_splitting_meV": 72}, "ground_state": {"method": "r²SCAN+rVV10", "program": "dft", "energy_above_hull_meV_per_atom": 33, "magnetic_order": "none"}, "notes_on_the_results": {"notes": ["Without the coupling, neither edge is a threefold level that lies clear of the other bands, so no split-off energy is given.", "Spins at the valence edge: the band's two branches lie 12 meV apart, with their spins roughly along [1 0 0]. The edge is a valley away from the k-points at which time reversal makes them meet, so it has no linear coefficient.", "Spins at the conduction edge: the band's two branches lie 72 meV apart, with their spins roughly along [2 1 0]. The edge is a valley away from the k-points at which time reversal makes them meet, so it has no linear coefficient. Of such points the band comes nearest to the edge at the zone-boundary point k = (0.5, 0.5, 0.5), 78 meV higher, near which its branches part by 2αk, with α of 0.28 eV Å roughly along [2 −3 0], 0.12 roughly along [1 0 0], and next to nothing at right angles to both.", "The remaining notes are on the crystal's structure and ground state.", "The crystal's relaxation moved far from the starting structure."]}, "run_times": {"this_property": ["r²SCAN single point, 2 runs (6 atoms): 18 s (336 k-points) and 23 s (80 k-points) on 4 vCPUs (Intel Xeon).", "r²SCAN single point with band energies, 3 runs (6 atoms, 80 k-points): from 11 s (bands at 105 k-points) to 14 s (bands at 99 k-points) on 4 vCPUs (Intel Xeon), summing to 38 s.", "r²SCAN+SOC single point with band energies (6 atoms, 80 k-points, with a search for the band edges over many further k-points): 13 s on 16 vCPUs (AMD EPYC).", "Together these used 8.7 vCPU-minutes."]}}